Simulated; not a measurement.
{"formula": "Mg2Pb", "space_group": "Fm-3m", "property": "the elastic constants, and the bulk, shear and Young's moduli", "method": {"name": "small strains, starting from the crystal as relaxed in BEEF-vdW", "program": "VASP 6.6.1", "run_in": "BEEF-vdW", "as_run": ["VASP strained the relaxed crystal, in BEEF-vdW."], "in_general": "The cell is strained slightly along each independent direction, its atoms are relaxed, and the elastic constants are read from the stresses, in the ground state's own method and magnetic order. The moduli are Hill's means for a dense polycrystal at 0 K. They say how a perfect crystal gives at first, and nothing of when it yields or breaks. Our DFT code, VASP or ABINIT gives the forces and stresses, and our own scripts fit the constants to them. Outside our DFT code they also relax the atoms, and they correct VASP's stress for its cutoff."}, "notes": ["VASP strained the relaxed crystal, in BEEF-vdW."], "values": {"bulk_modulus_in_GPa": 32, "shear_modulus_in_GPa": 21, "Young's_modulus_in_GPa": 52}, "structure": {"cell": {"a": 6.992}, "sites": [["Mg", "8c", 0.25, 0.25, 0.25], ["Pb", "4a", 0, 0, 0]], "relaxed_in": "BEEF-vdW", "starting_structure": "a measured one from the Crystallography Open Database"}, "notes_on_the_results": {"notes": ["Elastic constants in GPa (atoms relaxed under strains of about 2%): C₁₁ = 52.6, C₁₂ = 21.8, C₄₄ = 26.4.", "A polycrystal, by Hill's mean: bulk modulus 32.0 GPa, shear modulus 21.3 GPa, Young's modulus 52.3 GPa, Poisson's ratio 0.23."]}, "run_times": {"this_calculation": ["The learned potential PET-OMat, finite-difference Hessian to precondition DFT's relaxation, 2 runs (3 atoms): 6 s each on 4 vCPUs (AMD EPYC).", "VASP, BEEF-vdW relaxation in a fixed cell for the elastic constants, 2 runs (3 atoms, 15×15×15 k-mesh, 4 steps): 9.0 to 9.2 min each on 16 vCPUs (AMD EPYC).", "Together these used 4.9 vCPU-hours."]}}